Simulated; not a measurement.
{"formula": "GeV4Se8", "space_group": "Imm2", "property": "electric field gradients and quadrupole couplings", "method": {"name": "r²SCAN", "program": "dft", "known_error": "In our tests on 74 crystals, none a known magnet or with a U, 83 quadrupole couplings lay typically 10% from the measured ones, but small ones can be far off, and in four salts with nearly degenerate d orbitals Fe's Mössbauer splittings were mostly 1.6 to 3 times too large."}, "notes": ["The gradients are for atoms at rest. Vzz is the tensor's principal value of largest size. A coupling is the size of eQVzz/h, for the isotope's tabulated quadrupole moment Q (Stone, IAEA, INDC(NDS)-0833, 2021). A site's number counts its element's sites in the structure's order.", "The gradients are those of the magnetic state, whose order, uneven filling of the orbitals or slight distortion can give a site a gradient or an asymmetry that the structure's symmetry forbids. Where it makes a site's atoms differ, the largest is given. An NQR line leaves out the hyperfine field of that order, which would split it.", "The remaining notes are on the crystal's structure and ground state.", "Without a U, r²SCAN can turn an insulating sulfide or selenide with moments into a metal, as r²SCAN did GaV₄S₈ in our tests, though most such metals had no gap in HSE06 either.", "r²SCAN can give a metal moments that are too large, or that the real one lacks, and can choose the wrong order."], "caution": "Some of these results are doubtful; see the notes after them.", "values": {"sites": {"Ge": {"Vzz_1e21_V_per_m2": -0.38, "asymmetry": 0.69, "isotope": "73Ge", "quadrupole_coupling_size_MHz": 1.82, "highest_NQR_line_MHz": 0.292}, "V1": {"Vzz_1e21_V_per_m2": -2.4, "asymmetry": 0.57, "Vzz_axis": "at 62° to its shortest bond (to Se)", "isotope": "51V", "quadrupole_coupling_size_MHz": 3.02, "highest_NQR_line_MHz": 0.624}, "V2": {"Vzz_1e21_V_per_m2": -3.35, "asymmetry": 0.91, "isotope": "51V", "quadrupole_coupling_size_MHz": 4.22, "highest_NQR_line_MHz": 0.822}, "Se1": {"Vzz_1e21_V_per_m2": -6.12, "asymmetry": 0.34}, "Se2": {"Vzz_1e21_V_per_m2": 30.6, "asymmetry": 0.05}, "Se3": {"Vzz_1e21_V_per_m2": -6.72, "asymmetry": 0.5}, "Se4": {"Vzz_1e21_V_per_m2": 30.9, "asymmetry": 0.03}}}, "structure": {"cell": {"a": 7.417, "b": 7.423, "c": 10.189}, "sites": [["Ge", "2a", 0, 0, 0], ["V", "4c", 0.2236, 0, 0.3993], ["V", "4d", 0, 0.2285, 0.6031], ["Se", "4c", 0.2422, 0, 0.6351], ["Se", "4c", 0.2717, 0, 0.1362], ["Se", "4d", 0, 0.2462, 0.3674], ["Se", "4d", 0, 0.2764, 0.8666]], "relaxed_in": "r²SCAN", "starting_structure": "a calculated one from the Materials Project"}, "ground_state": {"method": "r²SCAN", "program": "dft", "energy_above_hull_meV_per_atom": 4, "magnetic_order": "antiferromagnetic"}, "notes_on_the_results": {"notes": ["At V1, a coarser mesh of k-points changes the gradient by 6%.", "By Löwdin's projections, V1's d orbitals hold 3.74 electrons, and dxy + dx²−y² − (dxz + dyz)/2 − dz² is −0.16, with z along the axis of Vzz; V2's d orbitals hold 3.74 electrons, and dxy + dx²−y² − (dxz + dyz)/2 − dz² is −0.22, with z along the axis of Vzz. These counts move charge from anions to cations, so they compare only between sites with like neighbours, and to about 0.03 electron. A positive imbalance makes Vzz more positive, but uneven p orbitals, which aren't counted, often outweigh it.", "At Ge, Se1, Se2, Se3 and Se4, a coarser mesh of k-points may change the gradient by up to a quarter, or by 0.04 × 10²¹ V/m² where it is small.", "Where the asymmetry is near 1, Vzz's sign and axis say little.", "The remaining notes are on the crystal's structure and ground state.", "The crystal's structure is within 0.1 Å of space group I-4m2.", "The crystal's relaxation began in space group R3m with 13 atoms in the primitive cell, and didn't keep that symmetry."]}, "run_times": {"this_property": ["r²SCAN single point with electric field gradients, 2 runs (26 atoms, spin-polarised): 2.1 min (96 k-points) and 6.5 min (192 k-points) on 16 vCPUs (Intel Xeon).", "r²SCAN single point (26 atoms, 192 k-points, spin-polarised): 5.1 min on 16 vCPUs (Intel Xeon).", "Together these used 3.6 vCPU-hours."]}}